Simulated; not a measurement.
{"formula": "RbCaF3", "space_group": "Pm-3m", "property": "the elastic constants, and the bulk, shear and Young's moduli, in HSE06", "method": {"name": "small strains in HSE06, starting from the crystal as relaxed in HSE06", "program": "dft", "run_in": "HSE06", "as_run": ["The DFT code strained the relaxed crystal in HSE06. Its stresses are corrected for a coarse k-mesh by runs of r²SCAN."], "in_general": "The crystal is relaxed in HSE06, with D3 dispersion if its ground state is in HSE06+D3 or has layers, chains or molecules, and strained slightly along each independent direction, in its magnetic order. Each cell's atoms are relaxed on a coarse k-mesh, and r²SCAN's change of stress on a fine one corrects for that, except in magnetic, correlated or nearly gapless insulators. The moduli are Hill's means at 0 K. The DFT code relaxes the crystal and each strained cell's atoms, and gives the stresses. Our own scripts combine them and fit the constants."}, "notes": ["The DFT code strained the relaxed crystal in HSE06. Its stresses are corrected for a coarse k-mesh by runs of r²SCAN."], "values": {"bulk_modulus_in_HSE06_in_GPa": 51, "shear_modulus_in_HSE06_in_GPa": 28, "Young's_modulus_in_HSE06_in_GPa": 71}, "structure": {"cell": {"a": 4.48}, "sites": [["Rb", "1a", 0, 0, 0], ["Ca", "1b", 0.5, 0.5, 0.5], ["F", "3c", 0, 0.5, 0.5]], "relaxed_in": "HSE06", "starting_structure": "a measured one from the Crystallography Open Database"}, "notes_on_the_results": {"notes": ["Elastic constants in GPa (atoms relaxed under strains of about 1%): C₁₁ = 108, C₁₂ = 21.8, C₄₄ = 20.9.", "A polycrystal, by Hill's mean: bulk modulus 50.7 GPa, shear modulus 28.1 GPa, Young's modulus 71.1 GPa, Poisson's ratio 0.27.", "Held at the hybrid's lattice and not its own, and with its atoms relaxed, r²SCAN gives a bulk modulus of 50.1 GPa and a shear modulus of 28.4 GPa."]}, "run_times": {"this_calculation": ["r²SCAN relaxation in a fixed cell for the elastic constants, 3 runs (5 atoms, 256 k-points, 1 step): 5 to 6 s each on 4 vCPUs (Intel Xeon), summing to 17 s.", "HSE06 relaxation in a fixed cell for the elastic constants, 2 runs (5 atoms, 32 k-points, 1 step): 5 s each on 16 vCPUs.", "r²SCAN single point for the elastic constants, 4 runs (5 atoms): from 4 s (32 k-points) to 6 s (256 k-points) on 4 vCPUs (Intel Xeon), summing to 20 s.", "Together these used 5.1 vCPU-minutes."]}}